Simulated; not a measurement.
{"formula": "Tl5Mg3Br12", "space_group": "P-62m", "property": "optical response and colour of a metal", "method": {"name": "r²SCAN+rVV10", "program": "dft", "known_error": "In our tests on 21 metals, its reflectance near 633 nm missed the measured one by 4 percentage points in the median, but by 19 to 28 in copper, TiN and AuAl₂, and in an earlier test by 38 in VN."}, "notes": ["The spectrum is that of independent particles, without local fields or spin–orbit coupling. The free electrons' damping isn't calculated, but taken as 0.1 eV. The transitions between bands are smeared by 0.1 eV, and their lifetimes, which would smooth peaks and dips, are left out.", "A reflectance is a flat surface's at normal incidence, and the colour is that of its mirror reflection in daylight. They and ε are means over polarisations. The film is free-standing and has that mean ε, and the sunlight is AM1.5G. The sphere is far smaller than the wavelength, and a value for a range is a mean over photon energy. The dip is the lowest clear local minimum from 390 to 750 nm, and its place is only rough.", "The lowest plasmon is taken as the first energy at which ε₁ rises through zero with an ε₂ under 2, or under 5 if that zero is sharp. The strongest peak of energy loss can lie far higher."], "caution": "The crystal's structure or ground state is in some doubt; see the notes after the results.", "values": {"unscreened_plasma_energy_of_free_electrons_eV": 1.2, "least_unscreened_plasma_energy_over_polarisations_eV": 0.86, "polarisation_of_plasmon_and_onset": "along c", "lowest_plasmon_eV": 0.71, "interband_onset_eV": 0.84, "width_of_clear_window_above_plasmon_eV": 0.13, "reflectance_percent": {"450 nm": 13, "550 nm": 12, "633 nm": 10, "650 nm": 10}, "permittivity_at_633_nm": {"ε1": 3.7, "ε2": 0.19}, "dip_in_reflectance": {"wavelength_nm": 740, "reflectance_percent": 7}, "interband_ε2": {"0.5 eV": 5.5, "0.75 eV": 1.4, "1 eV": 1.3, "1.25 eV": 1.3, "1.5 eV": 1.5, "2 eV": 0.16, "3 eV": 0.22, "5 eV": 4.1}, "colour_CIELAB": {"L*": 41, "a*": -2, "b*": -4, "C*": 5}, "sunlight_absorbed_by_an_opaque_piece_percent": 87, "daylight_through_a_10_nm_film_percent": 95, "width_of_hyperbolic_range_eV": 0.0, "absorption_of_a_small_sphere_in_water_um2_per_um3": {"400 to 700 nm": 1.1, "700 to 1350 nm": 4.1}, "mean_interband_ε2_from_800_to_2500_nm": 1.7}, "structure": {"cell": {"a": 13.136, "c": 3.989}, "sites": [["Tl", "2c", "1/3", "2/3", 0], ["Tl", "3f", 0.2815, 0, 0], ["Mg", "3g", 0.669, 0, 0.5], ["Br", "3f", 0.534, 0, 0], ["Br", "3f", 0.8113, 0, 0], ["Br", "6k", 0.2093, 0.4462, 0.5]], "relaxed_in": "r²SCAN+rVV10", "starting_structure": "a guess, made by putting other elements into a known structure and scaling its cell"}, "ground_state": {"method": "r²SCAN+rVV10", "program": "dft", "energy_above_hull_meV_per_atom": 41, "magnetic_order": "none"}, "notes_on_the_results": {"notes": ["The free electrons' plasma energy is 1.20 eV (0.9 across c and 1.7 along c). The plasmon is given for light polarised along c, where the crystal conducts best. With the transitions between bands, the lowest plasmon lies at 0.71 eV, where that polarisation's ε₁ rises through zero and ε₂, with the free electrons' part, is 1.3. By axis, the lowest plasmons are: none under 8 eV (a zero at 0.22 eV is too damped) across c and 0.71 eV along c.", "Up to 8 eV, the mean ε₂ of the transitions between bands has local peaks of 0.44 at 2.7 eV and 7.0 at 5.8 eV. For light polarised along c, the ε₂ of the transitions between bands first reaches 1 at 0.84 eV. It stays under 1 from the plasmon up to 0.84 eV, which is a clear window of 0.13 eV.", "Between 0.5 and 5 eV, a small sphere of it in water absorbs with its most prominent peak at 0.57 eV, where its cross-section for each volume is 18 μm² per μm³ and ε is −3.1 + 1.7i for the polarisation that absorbs most. The sphere's plasmon needs ε₁ near −3.5 and a small ε₂.", "From 0.3 eV, the lowest energy that is looked at, to 0.40 eV, ε₁ is negative for one polarisation and positive for another. But to count as hyperbolic it has to be larger in size than ε₂ in both, and no such range is 0.05 eV wide. Within that stretch it comes nearest at 0.31 eV, where ε is 3.0 + 14i across c and −22 + 9.0i along c.", "The remaining notes are on the crystal's structure and ground state.", "In our runs, under 1% of the halogen-rich crystals that began from a measured structure were metals without moments. So the real crystal may distort, split its valences or take moments, and have a gap, though HSE06 seldom opened one in such a metal's own structure."]}, "run_times": {"this_property": ["r²SCAN+rVV10 single point with independent-particle optics (20 atoms, 176 k-points, 251 bands, k·p interpolation between the k-points): 50 s on 16 vCPUs (AMD EPYC)."]}}